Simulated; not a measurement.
{"formula": "Li3MnNp3Se8", "space_group": "R-3m", "property": "plasma frequency and Fermi velocity", "method": {"name": "r²SCAN", "program": "The DFT code and BoltzTraP2 26.3.1", "known_error": "In our tests on 28 metals, its plasma frequencies missed the measured ones by 13% in the median and were mostly too high, most of all in the magnets Fe and FeSn, at 1.7 and 2.6 times the measured."}, "notes": ["BoltzTraP2 interpolated the bands from 1156 irreducible k-points. The sums over the Fermi surface are at 300 K, without spin–orbit coupling. The plasma frequency is Drude's, unscreened. All electrons are taken to have one mean free path λ, which isn't calculated. Correlations that make electrons heavier are left out.", "In reality an actinide's 5f bands are much changed by spin–orbit coupling and by correlation, which are left out, so these figures are only a rough guide wherever those bands reach the Fermi level.", "These are the figures of the magnetic order that is given, and can change much with that order.", "The remaining notes are on the crystal's structure and ground state.", "A partly filled 5f shell has several states in r²SCAN, and a calculation can end in one that is up to 0.1 eV per atom above the lowest, with another gap and another ranking of the magnetic orders.", "The ground state's moments on neptunium are the spins alone, without the orbital moments that spin–orbit coupling brings. The real moments on neptunium, and their order, may be quite different, or they may vanish.", "Without a U, r²SCAN can turn an insulating sulfide or selenide with moments into a metal, as r²SCAN did GaV₄S₈ in our tests, though most such metals had no gap in HSE06 either.", "r²SCAN can give a metal moments that are too large, or that the real one lacks, and can choose the wrong order."], "structure": {"cell": {"a": 8.157, "c": 19.245}, "sites": [["Li", "9d", 0.5, 0, 0.5], ["Mn", "3a", 0, 0, 0], ["Np", "9e", 0.5, 0, 0], ["Se", "6c", 0, 0, 0.247], ["Se", "18h", 0.1558, 0.8442, 0.0799]], "relaxed_in": "r²SCAN", "starting_structure": "a calculated one from the Alexandria database"}, "values": {"plasma_frequency_eV": 1.42, "rms_fermi_velocity_1e5_m_per_s": 2.11, "resistivity_times_mean_free_path_1e-16_ohm_m2": 58.0, "lowest_plasma_frequency_eV": 0.7, "highest_plasma_frequency_eV": 1.66, "resistivity_times_mean_free_path_along_best_axis_1e-16_ohm_m2": 43.8, "resistivity_times_mean_free_path_along_worst_axis_1e-16_ohm_m2": 166, "spin_polarisation_of_current_percent": 100}, "ground_state": {"method": "r²SCAN", "program": "dft", "energy_above_hull_meV_per_atom": 37, "magnetic_order": "ferromagnetic"}, "notes_on_the_results": {"notes": ["The plasma frequency is 1.66 eV in the ab plane and 0.70 along c, with a root mean square of 1.42.", "The resistivity times λ is 43.8 × 10⁻¹⁶ Ω m² in the ab plane and 166 along c, with a harmonic mean of 58.0.", "The mean plasma frequency is 1.42 eV for the majority spin and 0.00 eV for the minority spin, which add in squares. In these sums the two spins have 0.42 and 0.00 states per eV and atom. With one relaxation time, the current's spin polarisation is 100%, in favour of the majority spin.", "The remaining notes are on the crystal's structure and ground state.", "The ground state's Fermi level lies about 0.5 eV below a gap of about 0.6 eV, with 2 holes between them for every 15 atoms. r²SCAN puts the filled 5f levels of neptunium too high and the empty ones too low, which can close a gap, and then makes its magnetic order unreliable."]}, "run_times": {"this_property": ["r²SCAN single point with band energies, 11 runs (15 atoms, 400 k-points, spin-polarised): from 79 s (bands at 189 k-points) to 5.8 min (bands at 385 k-points) on 16 vCPUs, summing to 38 min.", "BoltzTraP2, band interpolation and Boltzmann transport, 5 runs (15 atoms, 7 bands): from 3 s (32 irreducible k-points) to 13 s (1,156 irreducible k-points) on 4 vCPUs (AMD EPYC), summing to 27 s.", "Together these used 10 vCPU-hours."]}}